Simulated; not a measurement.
{"formula": "CsNaSnO3", "space_group": "Cmcm", "property": "core-level binding energy in X-ray photoemission", "of": {"line": "Na 1s"}, "method": {"name": "HSE06 without the valence electrons' spin–orbit coupling, with a core electron taken out of one atom in a supercell of 36 atoms, and the valence electrons relaxed (ΔSCF)", "program": "dft", "known_error": "In our tests without moments, this calculation in HSE06 missed 25 measured lines of B to Ti by 0.45 eV on average, mostly on the low side."}, "notes": ["The hole leaves the supercell charged. The DFT code adds 0.75 eV for its periodic images, with the electrons' permittivity of 3.0 to 3.5 that it gives in r²SCAN.", "Counted from the valence band's top, an energy tells as much of that top as of the atom's charge, and a spectrum that is counted from the Fermi level would lie higher.", "The energies are the calculation's own, with no measured line to set their scale. In the supercell, the DFT code's search for a lower state of the electrons was off. Satellites, vibrations and surfaces are left out.", "The remaining notes are on the crystal's structure and ground state.", "The gap in r²SCAN is typically 20 to 30% too narrow, by our tests."], "values": {"binding_energy_from_the_valence_band_top_eV": 1067.75, "counted_from": "the valence band's top"}, "structure": {"cell": {"a": 6.118, "b": 11.572, "c": 5.837}, "sites": [["Cs", "4c", 0, 0.2311, 0.25], ["Na", "4c", 0, 0.9217, 0.25], ["Sn", "4c", 0, 0.5541, 0.25], ["O", "4c", 0, 0.7212, 0.25], ["O", "8e", 0.2811, 0, 0]], "relaxed_in": "r²SCAN", "starting_structure": "a calculated one from the Open Quantum Materials Database"}, "ground_state": {"method": "r²SCAN", "program": "dft", "energy_above_hull_meV_per_atom": 48, "magnetic_order": "none"}, "notes_on_the_results": {"notes": ["The same calculation in plain r²SCAN gives 1069.81 eV. Part of that difference is the core's own, and alike in all of the element's crystals.", "The remaining notes are on the crystal's structure and ground state.", "The crystal's relaxation began in space group C2/c with 12 atoms in the primitive cell, and ended within 0.03 Å of the higher symmetry of space group Cmcm."]}, "run_times": {"this_property": ["HSE06 single point (12 atoms, 3×3×3 k-mesh): 12 s on 16 vCPUs (Intel Xeon).", "r²SCAN DFPT permittivity and Born charges with their ground state (12 atoms, 90 k-points, further k-points of its own for the field's response): 31 s on 16 vCPUs (Intel Xeon).", "pydefect, image-charge correction: 2 s on 4 vCPUs (AMD EPYC).", "HSE06 ΔSCF core-level binding energy from a ground state and a spin-polarised core-hole run (36 atoms, 9 k-points): 11 min on 16 vCPUs (Intel Xeon).", "r²SCAN single point (12 atoms, 3×3×3 k-mesh): 6 s on 4 vCPUs (Intel Xeon).", "r²SCAN ΔSCF core-level binding energy from a ground state and a spin-polarised core-hole run (36 atoms, 9 k-points): 64 s on 16 vCPUs (Intel Xeon).", "Together these used 3.3 vCPU-hours."]}}